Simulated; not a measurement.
{"formula": "Rb3Bi", "space_group": "P6_3/mmc", "property": "dielectric response", "method": {"name": "r²SCAN perturbation theory for the field, and r²SCAN+rVV10 finite displacements for the vibrations, at 0 K", "program": "dft", "known_error": "In our tests against measurements, in r²SCAN, electronic permittivities were typically 5% off (81 crystals)."}, "notes": ["The remaining notes are on the crystal's structure and ground state.", "Without spin–orbit coupling, the gap in r²SCAN+rVV10 of a compound of Pb, Bi or Po can be far wider than the real one, as it is in PbTe and Bi₂Te₃.", "With spin–orbit coupling a gap in r²SCAN+rVV10 is usually too narrow, so it needn't be nearer the real one than the gap without."], "caution": "Some of these results are doubtful; see the notes after them.", "structure": {"cell": {"a": 6.407, "c": 11.307}, "sites": [["Rb", "2b", 0, 0, 0.25], ["Rb", "4f", "1/3", "2/3", 0.5833], ["Bi", "2c", "1/3", "2/3", 0.25]], "relaxed_in": "r²SCAN+rVV10", "starting_structure": "a calculated one from the Materials Project"}, "values": {"static_permittivity": null, "electronic_permittivity": null, "ionic_permittivity": null, "refractive_index": null, "principal_refractive_indices": null, "birefringence": null, "reflectance_below_the_gap": null, "electronic_polarisability_Å3_per_formula_unit": null, "static_permittivity_tensor": null, "electronic_permittivity_tensor": null, "born_charges_e": null, "infrared_active_frequencies_cm-1": null, "permittivity_that_each_adds": null, "other_optical_frequencies_cm-1": null, "highest_polar_longitudinal_frequency_cm-1": null}, "ground_state": {"method": "r²SCAN+rVV10", "program": "dft", "energy_above_hull_meV_per_atom": 0, "magnetic_order": "none"}, "notes_on_the_results": {"notes": ["The numbers that follow are only as calculated, and are too unsure to count as results. In r²SCAN+rVV10 the least direct gap is only 0.27 eV, under our limit of 0.3 eV, below which the response to a field may not be converged.", "Electronic permittivity ε∞, with the ions held: 6.99 in the plane of a and b and 8.62 along c, with a mean of 7.53. Well below the gap and above the vibrations, the mean gives a refractive index of 2.745, and the birefringence is 0.291, with the higher index for a field along c. The least direct gap is only 0.27 eV in r²SCAN+rVV10, whose gaps are usually too narrow, and spin–orbit coupling is left out, so the electronic permittivity and the figures that follow from it may be far off.", "Born charges in e, as means over directions: Rb1 +0.88, Rb2 +0.84, Bi −2.56.", "Static permittivity, with the ions free and the cell held: 10.8 in the plane of a and b and 17.0 along c, with a mean of 12.8. Of the 5.30 that the ions add to the mean permittivity, 2.11 comes from the vibration at 52 cm⁻¹ (kinetic energy 62% Rb and 38% Bi), 1.99 from that at 28 cm⁻¹ (83% Rb and 17% Bi) and 0.80 from that at 69 cm⁻¹ (62% Rb and 38% Bi). The polar vibrations' mean frequency, weighted by what each adds and taken over inverse squares, is 38 cm⁻¹.", "Optical vibrations at Γ, without the longitudinal shift, in cm⁻¹: 25 (×2), 28*, 33, 38 (×2), 52* (×2), 53, 55 (×2), 60 (×2), 65, 69*, 83, 85, 87 (×2), 87* (×2). Those marked * are infrared-active. The lowest optical vibration's kinetic energy is 69% Bi and 31% Rb, and the highest one's 83% Rb and 17% Bi. With the field that a long polar wave brings, the highest frequency in any direction is 92 cm⁻¹, and that vibration's kinetic energy is 73% Rb and 27% Bi.", "Spin–orbit coupling closes the gap in r²SCAN+rVV10, so these values, which leave it out, may be far off.", "The remaining notes are on the crystal's structure and ground state.", "Spin–orbit coupling takes the ground state's density of states at the Fermi level from 0.00 to 1.27 per eV per atom."]}, "run_times": {"this_property": ["r²SCAN+rVV10 finite-difference Γ-point phonons with their ground state, 2 runs (8 atoms): 1.8 min (144 k-points) and 4.1 min (486 k-points) on 16 vCPUs (Intel Xeon).", "r²SCAN DFPT permittivity and Born charges with their ground state (8 atoms, 144 k-points, further k-points of its own for the field's response): 51 s on 16 vCPUs (Intel Xeon).", "Together these used 1.8 vCPU-hours."]}}